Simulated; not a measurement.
{"material": "amorphous Hf₆₅Si₁₉Ba₁₆ oxide", "family": "amorphous high-κ oxides", "design": {"base": "Hf", "second": "Ba", "second_percent": 16, "third": "Si", "third_percent": 19, "fourth": null, "fourth_percent": 0, "nitrogen": 0}, "nominal_atomic_percent": {"Ba": 5.63, "Hf": 22.89, "O": 64.79, "Si": 6.69}, "method": "One cell of this glass, which learned potentials quenched from the melt and DFT then relaxed. One cell's values scatter about the glass's. Springs kept the hot anions from pairing. So fast a quench leaves more disorder than a real glass has, and the composition may really crystallise or unmix. VASP then calculated the cells in r²SCAN+rVV10 at one k-point, without spin. A cell counts as relaxed if no force is over 0.15 eV/Å. A learned potential proposes how the ions follow a strain or a field, and directions in which it slides are pinned. That can leave one cell's modulus a fifth too high. The moduli are Voigt's averages, an upper bound. Neighbours are counted within 1.32 times the cation's usual distance to its three nearest anions, and their means are over the cations. The mean bond length averages each kind of bond's median. The formation energy is from the elements' crystals and molecules, whose runs had their own cutoff and k-meshes, with no correction. The electrons' responses are plain r²SCAN's. The spectrum is of independent electrons on a finer mesh, with the empty bands raised by HSE06's shift. Tauc's line is fitted where α is 30,000 to 200,000 per cm, and no gap is given where it ends well below the cells' lowest transitions. The index is at 633 nm, from ε∞ in a finite field, with that spectrum's dispersion.", "check_against_measurements": {"summary": "Against measurements on dense films and bulk glasses of oxides and oxynitrides, this method's mean error, and its root-mean-square error in a change, were: density 1% low and 5% (45 cases); Young's modulus 18% low and 21% (29 cases); index 1% high and 3% (34 cases); dielectric constant κ 3% low and 37% (76 cases); Tauc gap 13% low and 23% (31 cases, and 1 with no value). Over amorphous materials of all sorts, they were 1% high and 2% for 50 bond lengths, and 1% high and 13% for 53 coordination numbers. No formation energy or thermal conductivity was compared.", "properties": {"density": {"bar": "met", "least_change_taken_as_resolved": "12%"}, "Young's modulus": {"bar": "missed, with an error in a change of 21% (23% among films), against a bar of 11% and 64% for predicting no change", "least_change_taken_as_resolved": "26%"}, "refractive index": {"bar": "missed, with an error in a change of 4.1% among films, against a bar of 3.5% and 19% for predicting no change", "least_change_taken_as_resolved": "7%"}, "dielectric constant κ": {"bar": "missed, with an error in a change of 37% (45% among films), against a bar of 15% and 90% for predicting no change", "least_change_taken_as_resolved": "57%"}, "Tauc gap": {"bar": "missed, with an error in a change of 23%, against a bar of 9% and 39% for predicting no change", "least_change_taken_as_resolved": "26%"}, "mean bond length": {"bar": "missed, with an error in a change of 2.7% among films, against a bar of 2% and 22% for predicting no change", "least_change_taken_as_resolved": "4%"}, "mean coordination number": {"bar": "missed, with an error in a change of 13% (15% among films), against a bar of 10% and 69% for predicting no change", "least_change_taken_as_resolved": "17%"}}}, "atoms_in_the_cell": {"Ba": 5, "Hf": 23, "O": 65, "Si": 7}, "density_g_per_cm3": 7.271, "youngs_modulus_gpa": 102.741, "mean_coordination": 6.0, "mean_bond_length_angstrom": 2.18, "formation_energy_ev_per_atom": -3.519, "bulk_modulus_gpa": 78.254, "shear_modulus_gpa": 40.096, "failures": [], "structure_from_the_learned_potential": {"cubic_cell_side_angstrom": 11.172, "positions_angstrom": {"Ba": [[2.011, 2.813, 9.583], [4.6, 2.642, 1.879], [1.485, 8.753, 5.685], [8.831, 3.551, 6.46], [9.268, 0.585, 11.102]], "Hf": [[2.35, 10.957, 2.782], [6.111, 9.517, 7.089], [10.5, 5.841, 4.076], [1.465, 2.869, 5.555], [5.341, 0.775, 9.15], [2.68, 5.575, 4.195], [4.118, 0.571, 5.841], [8.212, 7.125, 1.29], [11.009, 2.63, 2.7], [5.085, 3.863, 6.702], [8.247, 3.798, 1.591], [5.733, 4.071, 9.876], [6.85, 0.796, 4.03], [0.32, 5.587, 7.851], [5.362, 10.147, 0.64], [3.381, 9.269, 8.861], [11.119, 8.415, 2.534], [8.771, 6.021, 9.469], [0.1, 10.9, 8.297], [6.631, 6.093, 4.102], [8.866, 7.7, 6.017], [10.217, 0.106, 4.497], [5.39, 7.298, 10.34]], "O": [[8.244, 9.645, 6.748], [8.231, 1.035, 5.694], [0.394, 0.977, 9.695], [4.728, 5.983, 7.039], [1.824, 9.921, 7.872], [1.714, 1.686, 2.805], [5.06, 1.615, 4.356], [2.444, 3.908, 0.642], [7.117, 5.499, 2.301], [4.056, 0.011, 1.737], [8.469, 6.056, 4.87], [3.992, 4.379, 8.465], [0.005, 8.274, 0.517], [9.425, 0.769, 8.037], [9.965, 2.947, 0.997], [10.033, 0.949, 2.63], [0.968, 4.379, 4.04], [6.889, 3.368, 0.166], [1.973, 9.07, 1.852], [0.6, 3.728, 7.031], [0.451, 10.193, 3.492], [6.708, 5.947, 9.748], [5.674, 8.785, 8.995], [8.448, 6.96, 7.742], [10.839, 10.59, 6.245], [10.142, 8.191, 4.446], [8.723, 5.417, 0.308], [1.943, 8.906, 10.244], [6.481, 7.668, 5.886], [9.634, 4.106, 3.356], [10.781, 7.006, 9.241], [2.227, 6.243, 6.79], [6.511, 0.177, 10.739], [9.849, 4.622, 8.602], [4.536, 5.457, 11.171], [4.179, 8.53, 6.652], [6.928, 0.136, 7.936], [7.3, 7.965, 3.199], [2.226, 6.669, 0.695], [3.564, 5.25, 2.491], [4.667, 2.364, 10.112], [7.318, 2.285, 2.785], [2.309, 1.338, 6.359], [1.862, 5.393, 9.064], [6.527, 8.235, 0.585], [1.174, 6.932, 3.649], [6.659, 10.496, 2.387], [4.877, 1.958, 7.206], [3.079, 10.562, 4.505], [9.069, 9.162, 1.838], [4.491, 6.734, 4.55], [4.08, 10.727, 10.154], [3.694, 7.156, 9.042], [4.45, 10.718, 7.666], [3.273, 3.992, 5.365], [9.939, 6.695, 2.357], [10.325, 9.635, 9.483], [10.635, 6.374, 6.143], [6.614, 3.756, 8.098], [10.918, 2.015, 4.808], [8.393, 10.356, 4.096], [6.267, 4.467, 5.174], [4.058, 8.457, 0.367], [5.877, 10.601, 5.416], [8.888, 7.806, 10.604]], "Si": [[3.11, 5.322, 0.876], [4.879, 7.229, 6.056], [10.454, 8.237, 10.258], [3.194, 5.845, 8.14], [8.329, 0.117, 7.089], [2.392, 8.275, 0.468], [7.847, 9.457, 2.874]]}}, "structure_relaxed_by_dft": {"cubic_cell_side_angstrom": 11.125, "positions_angstrom": {"Ba": [[2.0, 2.822, 9.554], [4.576, 2.629, 1.886], [1.461, 8.718, 5.667], [8.784, 3.548, 6.403], [9.234, 0.582, 11.049]], "Hf": [[2.34, 10.909, 2.796], [6.111, 9.474, 7.098], [10.446, 5.827, 4.053], [1.467, 2.83, 5.503], [5.31, 0.792, 9.122], [2.657, 5.568, 4.229], [4.096, 0.54, 5.835], [8.183, 7.094, 1.279], [10.995, 2.658, 2.662], [5.064, 3.821, 6.649], [8.219, 3.773, 1.579], [5.699, 4.044, 9.83], [6.798, 0.78, 4.025], [0.309, 5.543, 7.798], [5.33, 10.101, 0.635], [3.373, 9.226, 8.832], [11.076, 8.391, 2.522], [8.73, 5.985, 9.429], [0.125, 10.885, 8.251], [6.589, 6.059, 4.062], [8.805, 7.674, 5.981], [10.164, 0.147, 4.469], [5.35, 7.246, 10.32]], "O": [[8.226, 9.614, 6.742], [8.2, 1.039, 5.665], [0.427, 0.962, 9.699], [4.751, 5.949, 6.994], [1.833, 9.896, 7.821], [1.753, 1.706, 2.904], [5.027, 1.637, 4.384], [2.351, 3.886, 0.699], [7.08, 5.465, 2.268], [4.033, 0.022, 1.743], [8.43, 6.019, 4.829], [3.982, 4.352, 8.404], [0.015, 8.242, 0.504], [9.407, 0.811, 8.013], [9.944, 2.947, 0.964], [10.064, 0.939, 2.576], [0.962, 4.369, 4.023], [6.866, 3.336, 0.15], [1.956, 9.056, 1.838], [0.627, 3.693, 6.998], [0.453, 10.148, 3.502], [6.671, 5.907, 9.723], [5.66, 8.752, 8.99], [8.386, 6.917, 7.702], [10.771, 10.552, 6.213], [10.08, 8.138, 4.409], [8.702, 5.385, 0.302], [1.898, 8.855, 10.169], [6.482, 7.651, 5.855], [9.588, 4.09, 3.309], [10.74, 6.969, 9.181], [2.256, 6.2, 6.683], [6.482, 0.195, 10.706], [9.812, 4.583, 8.564], [4.472, 5.403, 11.124], [4.175, 8.496, 6.637], [6.91, 0.158, 7.914], [7.272, 7.924, 3.194], [2.179, 6.636, 0.708], [3.549, 5.24, 2.509], [4.608, 2.364, 10.101], [7.299, 2.261, 2.778], [2.263, 1.283, 6.33], [1.865, 5.388, 8.991], [6.485, 8.198, 0.599], [1.172, 6.914, 3.636], [6.608, 10.447, 2.384], [4.823, 1.936, 7.209], [3.086, 10.469, 4.5], [9.026, 9.13, 1.817], [4.488, 6.717, 4.518], [4.053, 10.686, 10.123], [3.693, 7.122, 8.985], [4.446, 10.666, 7.652], [3.272, 3.947, 5.346], [9.906, 6.669, 2.325], [10.285, 9.598, 9.402], [10.588, 6.358, 6.113], [6.594, 3.701, 8.063], [10.831, 2.05, 4.781], [8.362, 10.321, 4.076], [6.258, 4.424, 5.135], [4.008, 8.42, 0.347], [5.858, 10.551, 5.408], [8.852, 7.777, 10.546]], "Si": [[3.059, 5.291, 0.91], [4.884, 7.21, 6.021], [10.419, 8.208, 10.191], [3.2, 5.819, 8.07], [8.314, 0.135, 7.07], [2.335, 8.24, 0.455], [7.81, 9.42, 2.862]]}}, "run_times": ["melt and quench on the learned potential PET-MAD-S 1.6 (with VASP's single points, to correct its pressure), 6 runs (99 to 102 atoms): 6,385 to 8,451 s each on 4 vCPUs (AMD EPYC).", "r²SCAN+rVV10 relaxation in VASP, 6 runs (99 to 102 atoms): 330 to 968 s each on 16 vCPUs (AMD EPYC, Intel Xeon).", "r²SCAN response to a field in VASP, 4 runs (99 to 102 atoms): 1,088 to 2,795 s each on 16 vCPUs (AMD EPYC, Intel Xeon).", "r²SCAN+rVV10 force constants in VASP, 4 runs (99 to 102 atoms): 605 to 916 s each on 16 vCPUs (AMD EPYC, Intel Xeon).", "r²SCAN+rVV10 elastic constants in VASP, 6 runs (99 to 102 atoms): 992 to 1,890 s each on 16 vCPUs (AMD EPYC, Intel Xeon).", "HSE06 levels in VASP, 4 runs (99 to 102 atoms): 275 to 429 s each on 16 vCPUs (AMD EPYC, Intel Xeon).", "r²SCAN optical spectrum in VASP, 4 runs (99 to 102 atoms): 798 to 1,214 s each on 16 vCPUs (AMD EPYC)."]}